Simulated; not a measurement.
{"formula": "Pu2AsS", "space_group": "R-3m", "property": "orbital make-up of the electronic states", "method": {"name": "r²SCAN, with Löwdin's projections of the states", "program": "our DFT code", "known_error": "In our tests on 61 crystals, our DFT code and VASP agreed within 0.05 eV on a centre and 1 point on a share nine times in ten, but another choice of orbitals often changes a share by 10 to 60% of itself, and typically moves a centre by 0.1 eV, or by 0.3 for an early metal's d and 0.7 for a metal's p."}, "notes": ["Our DFT code projects the states on free atoms' orbitals, made orthogonal by Löwdin's method, and our own script averages over energy, so counts and shares are approximate.", "A shell's centre is the mean energy of the middle 80% of its filled states, over all its element's atoms, and its marks are the means around their 10% and 90% points. Its count includes its share of the bonds, so a formally empty shell has one too.", "Energies are from the Fermi level, and states are counted down to −12 eV, or −17 for Pu 6d, As 4s, As 4p and S 3p. A shell may have gaps between its marks, so its centre is a mean and needn't be a level. Weight in a distant band can pull a mark far out, and the centre too.", "In reality the 5f states of Pu are much changed by spin–orbit coupling and by correlation, which are left out, so their figures are only a rough guide.", "Densities of states are of both spins, and are converged to about 5%, except beside narrow peaks and in dips. Those at the Fermi level are averaged over about 0.1 eV, so beside a steep edge they take in its tail.", "The rest of the states lies in shells that aren't named, such as most elements' outer s, or in no orbital, as between the atoms. Most metals' empty p shells aren't projected on, so their neighbours' counts and shares take in part of that weight.", "The d shell of Pu is wide enough to take in part of the neighbours' states, so its weight in the filled states and at the Fermi level can be too high.", "The remaining notes are on the crystal's structure and ground state.", "A partly filled 5f shell has several states in r²SCAN, and a calculation can end in one that is up to 0.1 eV per atom above the lowest, with another gap and another ranking of the magnetic orders. In our tests, r²SCAN's volumes for metals with moments on plutonium ran from 6% too small to 10% too large.", "The ground state's moments on plutonium are the spins alone, without the orbital moments that spin–orbit coupling brings. The real moments on plutonium, and their order, may be quite different, and in many such metals they vanish.", "DFT can miss strong correlation in the 5f bands of plutonium, so the real states at the Fermi level may be quite different.", "r²SCAN can give a metal moments that are too large, or that the real one lacks, and can choose the wrong order."], "values": {"filled_shells": {"Pu 6d": {"electrons_per_atom": 2.2, "centre_eV": null, "lower_mark_eV": null, "upper_mark_eV": -0.6}, "Pu 5f": {"electrons_per_atom": 5.4, "centre_eV": -1.0, "lower_mark_eV": -2.0, "upper_mark_eV": -0.1}, "As 4s": {"electrons_per_atom": 1.3, "centre_eV": -10.41, "lower_mark_eV": -10.6, "upper_mark_eV": -9.7}, "As 4p": {"electrons_per_atom": 3.5, "centre_eV": -2.4, "lower_mark_eV": -3.6, "upper_mark_eV": -1.6}, "S 3p": {"electrons_per_atom": 4.3, "centre_eV": -4.36, "lower_mark_eV": -5.1, "upper_mark_eV": -3.1}}, "states_at_the_fermi_level_per_eV_per_atom": 1.69, "mean_states_per_eV_per_atom_in_ranges_from_the_fermi_level": {"−1.5 to 0 eV": 1.73, "−0.3 to 0 eV": 1.88, "0 to 0.3 eV": 0.88, "0 to 1.5 eV": 0.83}, "shares_at_the_fermi_level_percent": {"Pu 5f": 93, "Pu 6d": 5, "As 4p": 1, "S 3p": 1, "the rest": 1}, "states_at_the_fermi_level_per_eV_per_atom_of_its_element": {"Pu 6d": 0.16, "Pu 5f": 3.15, "As 4s": 0.001, "As 4p": 0.058, "S 3p": 0.052}}, "structure": {"cell": {"a": 4.064, "c": 20.304}, "sites": [["Pu", "6c", 0, 0, 0.2487], ["As", "3a", 0, 0, 0], ["S", "3b", 0, 0, 0.5]], "relaxed_in": "r²SCAN", "starting_structure": "a calculated one from the Alexandria database"}, "ground_state": {"method": "r²SCAN", "program": "our DFT code", "energy_above_hull_meV_per_atom": 13, "magnetic_order": "antiferromagnetic"}, "notes_on_the_results": {"notes": ["Part of Pu 6d lies far down, among the s bands, which pull its lower mark down to −11.5 eV, and can pull its centre too, which comes out at −3.70 eV, so neither is given as a value.", "Within 1.5 eV of the Fermi level the density of states, per eV and atom and averaged over about 0.1 eV, is highest (3.50) at −1.00 eV. It stays above half of that from −1.33 to −0.83 eV. Within 1.5 eV of the Fermi level it is lowest (0.40) at +1.10 eV."]}, "run_times": {"this_property": ["Our DFT code, r²SCAN single point with density of states (8 atoms, 10×10×10 k-mesh, 19×19×19 k-mesh for the density of states, spin-polarised): 94 s on 16 vCPUs (Intel Xeon)."]}}